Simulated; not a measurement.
{"property": "XPS core-level shifts at a defect", "host": "crystalline InGaZnO₄, with Ga and Zn ordered in rows", "formula": "InGaZnO4", "space_group": "P2/m", "defect": "Al on a site of Ga next to a vacancy of In", "symbol": "Al_Ga–v_In(-3)", "charge": -3, "series": ["Core-level shifts of Al in crystalline InGaZnO₄, with Ga and Zn ordered in rows", "Core-level shifts of the host's atoms around a guest on a site of Ga next to a vacancy of In in crystalline InGaZnO₄, with Ga and Zn ordered in rows"], "method": "Every value is calculated by DFT, and not measured, in the plane-wave PAW program VASP 6.6.1. The cell has 168 sites, on a lattice from r²SCAN in our DFT code, with one mean-value k-point, a cutoff of 410 eV, a finer grid for the density than usual and the PAW files Al_GW, Ga_d_GW, In_d, O and Zn. The start is the lowest state of this charge in an earlier search of many sites, shapes and spins, in r²SCAN and HSE06. Its relaxation is in the meta-GGA r²SCAN, as a closed shell. That state's bonds, charges and core levels are used to choose at most three atoms, within 5.5 Å of the defect. On that structure, r²SCAN, the screened hybrid HSE06 and the GGA PBEsol give each one's binding energy as the difference of two total energies (ΔSCF), without and with a whole core hole. Its electron leaves the cell, the valence electrons relax, and the atoms and the other core electrons are held. The hole has no spin, and there is no spin–orbit coupling. Such an energy holds a constant of the PAW file, so only its shift is given, from a reference in the same supercell. Our own code aligns each cell with the perfect one by its far atoms' core levels, and takes out the potential of a charged defect's images, as Kumagai and Oba's point charges (Phys. Rev. B 89, 195205) in the crystal's calculated static permittivity. Bader charges are from critic2, with the smooth valence density summed in the whole density's basins, so they can differ from all-electron ones. The warm-ups start from neutral atoms' density, which in a charged cell draws a harmless warning from VASP's mixer (BRMIX).", "definitions": "A positive shift is to a higher binding energy. It's that between two peaks of one sample, with one Fermi level, in the limit of few defects. A defect that moves the Fermi level also moves all the peaks together, which isn't counted. A charged defect's own potential is counted, with no screening by free carriers or by a nearby defect of the other sign. The initial-state part is from the Kohn–Sham core level in the ground state, and the screening part is the rest, which is negative where the electrons screen the hole better than at the reference. The final state is the one that an SCF with a closed shell reached, and there are no satellites, widths or intensities. Few atoms lie beside a dilute defect, so a shift doesn't show that its peak could be seen. A small v is a vacancy.", "lab_check": "This method missed its lab check, whose mark was a mean miss of 25%. On 36 shifts of a host's atom with one or two known bonds changed, r²SCAN's mean miss was 0.63 eV, or 56% of the measured shifts' mean size (59% in HSE06 and 52% in PBEsol). Of the 34 that were measured at 0.3 eV or more, it gave 33 the right sign and 1 almost no shift, but it gave the smaller shift of Si–H in silicon the wrong sign. All are lines of O, C, Si, Ge or As, so no metal's line was checked, and none was measured at a lone defect in a bulk crystal. They are of the same bond at a surface, at an interface or in a film, where its strain, screening and charge differ. Our shift was too large in 13 of the 14 where our defect was charged (mostly O–H), and too small in 15 of the 22 where it was neutral. On 6 shifts between two forms of a guest, mostly in heavily doped or implanted samples, r²SCAN's mean miss was 2.55 eV (89%), with every sign right. Most of that miss is from two shifts in SiO₂ between forms of opposite charge, which it made about 2.5 times too large.", "known_error": "In our tests in r²SCAN, a cell about twice as large moved 35 shifts at 16 charged defects by a mean 0.02 eV (1.5% of their mean size) and at most 0.08, and 12 shifts at 6 neutral ones by a mean 0.04 eV (6%) and at most 0.15, at a deep defect in silicon. A cutoff of 600 eV with harder PAW files for the light elements moved 20 shifts by a mean 0.01 eV (0.7%). Like atoms' core levels in the perfect cells differ by up to 0.04 eV, and mostly by under 0.01, so a shift of under 0.1 eV means little. Searching 61 defects again, with three times the random moves, found a lower state at 7 of their 183 stable charges (4%).", "notes": ["In our tests on a few gas molecules, the frozen core of this PAW file for Al put two Al 2p shifts a mean 0.15 eV (12%) off all-electron ΔSCF's in PySCF."], "lines": [{"line": "Al 2p", "atom": "Al1", "which": "the defect's own Al", "neighbours_in_r²SCAN": "5 O at 1.78 to 2.13 Å", "Bader_charge_in_r²SCAN_e": 2.5, "against": "the line of Al_Ga(0) in the same crystal", "shift_eV": {"r²SCAN": -0.96, "HSE06": -0.97, "PBEsol": -0.93}, "agreement_between_methods": "The three methods agree on the sign. They span 0.04 eV, or 4% of their mean size.", "parts_in_r²SCAN_eV": {"initial_state": -0.96, "screening": 0.0}, "alignment_and_images_included_in_r²SCAN_eV": -0.95, "reference_sites_in_r²SCAN": [{"neighbours": "5 O at 1.80 to 2.08 Å", "Bader_charge_e": 2.5}]}, {"line": "O 1s", "atom": "O2", "which": "the O whose bonds the defect changes most, or one of several such, which is on or near a site of its own, 1.8 Å from the nearest part of the defect", "neighbours_in_r²SCAN": "1 Al at 1.78 Å and 2 In at 2.12 Å", "Bader_charge_in_r²SCAN_e": -1.42, "against": "the line of O on the same kind of site in the perfect crystal", "shift_eV": {"r²SCAN": -1.67, "HSE06": -1.71, "PBEsol": -1.63}, "shift_from_the_mean_line_of_all_its_sites_eV": {"r²SCAN": -1.78, "HSE06": -1.81, "PBEsol": -1.75}, "agreement_between_methods": "The three methods agree on the sign. They span 0.08 eV, or 5% of their mean size.", "parts_in_r²SCAN_eV": {"initial_state": -2.05, "screening": 0.38}, "alignment_and_images_included_in_r²SCAN_eV": -0.96, "reference_sites_in_r²SCAN": [{"share": 0.25, "neighbours": "2 Ga at 1.88 to 2.15 Å and 2 Zn at 1.97 to 1.98 Å", "Bader_charge_e": -1.3, "shift_from_the_mean_eV": 0.07}, {"share": 0.25, "neighbours": "2 Ga at 1.89 to 1.90 Å and 2 Zn at 1.99 to 2.34 Å", "Bader_charge_e": -1.3, "shift_from_the_mean_eV": 0.27}, {"share": 0.25, "neighbours": "1 Zn at 1.98 Å and 3 In at 2.15 to 2.17 Å", "Bader_charge_e": -1.28, "shift_from_the_mean_eV": -0.24}, {"is_this_atom's": true, "share": 0.25, "neighbours": "1 Ga at 1.94 Å and 3 In at 2.21 to 2.23 Å", "Bader_charge_e": -1.3, "shift_from_the_mean_eV": -0.1}]}, {"line": "In 3d", "atom": "In17", "which": "of the In at and around the defect, the one with the largest initial-state shift, which is on or near a site of its own, 3.2 Å from the nearest part of the defect", "neighbours_in_r²SCAN": "6 O at 2.06 to 2.34 Å", "Bader_charge_in_r²SCAN_e": 1.93, "against": "the line of In on the same kind of site in the perfect crystal", "shift_eV": {"r²SCAN": -1.21, "HSE06": -1.23, "PBEsol": -1.16}, "shift_from_the_mean_line_of_all_its_sites_eV": {"r²SCAN": -1.24, "HSE06": -1.26, "PBEsol": -1.18}, "agreement_between_methods": "The three methods agree on the sign. They span 0.07 eV, or 6% of their mean size.", "parts_in_r²SCAN_eV": {"initial_state": -1.24, "screening": 0.03}, "alignment_and_images_included_in_r²SCAN_eV": -0.93, "reference_sites_in_r²SCAN": [{"is_this_atom's": true, "share": 0.5, "neighbours": "6 O at 2.17 to 2.23 Å", "Bader_charge_e": 1.94, "shift_from_the_mean_eV": -0.03}, {"share": 0.5, "neighbours": "6 O at 2.15 to 2.21 Å", "Bader_charge_e": 1.94, "shift_from_the_mean_eV": 0.03}]}], "structure_in_r²SCAN": {"shape": "One Al lies on a 5-fold site of Ga, with 5 O at 1.78 to 2.13 Å. A 6-fold site of In is empty, 3.63 Å from the Al. The empty site of In is of kind 2 of 2, which has 6 O at 2.15 to 2.21 Å in the perfect crystal.", "largest_force_eV_per_Å": 0.03, "nearest_and_most_shifted_atoms": {"columns": "atom, x, y and z (Å from the defect's middle), Bader charge (e), and initial-state shift (eV; Al 2p, Ga 2p, In 3d, O 1s and Zn 2p) from its own site in the perfect crystal, or for one of the defect's own atoms from its reference", "rows": ["Al1 0.012 0.968 -1.536 +2.50 -0.96", "O2 0.019 1.200 0.233 -1.42 -2.05", "O3 1.580 1.834 -1.882 -1.44 -0.97", "O4 0.061 -0.853 -1.747 -1.43 -1.06", "O5 -1.577 1.881 -1.796 -1.43 -0.95", "O6 0.011 0.958 -3.664 -1.37 -0.86", "O7 1.833 0.093 2.622 -1.26 -1.94", "O8 -1.867 -2.033 0.426 -1.26 -1.94", "O9 -0.036 -3.121 2.754 -1.29 -1.68", "O10 -1.891 0.093 2.754 -1.29 -1.70", "O11 1.877 -2.027 0.302 -1.29 -1.72", "Ga12 1.615 1.877 -3.975 +1.92 -0.69", "In13 -1.581 1.766 1.501 +1.94 -1.11", "Zn14 -1.687 1.876 -4.059 +1.33 -0.67", "In15 1.578 -3.717 1.530 +1.94 -1.06", "Zn16 -0.041 -0.967 -4.058 +1.32 -0.70", "In17 1.613 1.812 1.499 +1.93 -1.24", "In18 3.235 -0.953 1.528 +1.93 -1.21"]}, "references": {"Al_Ga(0)": "One Al lies on a 5-fold site of Ga, with 5 O at 1.80 to 2.08 Å."}, "primitive_cell_Å": ["6.6346 0.0248 0.0275", "-1.6479 2.8543 0.0000", "1.6985 0.9806 8.6074"], "supercell_matrix": [[-2, -3, 1], [0, 3, -1], [-1, -3, -1]], "nearest_image_Å": 13.2}, "run_times": ["r²SCAN relaxation in VASP, with core levels and a triplet's single point, 2 runs (167 to 168 atoms): 2,716 to 3,347 s each on 16 vCPUs (AMD EPYC).", "r²SCAN relaxation of the perfect cell in VASP, with core levels (168 atoms): 1,183 s on 16 vCPUs (AMD EPYC).", "r²SCAN single point in VASP, and its Bader charges in critic2, 3 runs (167 to 168 atoms): 640 to 781 s each on 16 vCPUs (AMD EPYC).", "r²SCAN single points without a core hole and with each, in VASP, from a semilocal warm-up, 4 runs (167 to 168 atoms): 2,372 to 5,290 s each on 16 vCPUs (AMD EPYC).", "HSE06 single point without a core hole, in VASP, from a semilocal warm-up, 3 runs (167 to 168 atoms): 3,777 to 4,202 s each on 16 vCPUs (AMD EPYC).", "HSE06 single point with a core hole, in VASP, from a semilocal warm-up, 10 runs (167 to 168 atoms): 2,564 to 4,043 s each on 16 vCPUs (AMD EPYC, Intel Xeon).", "PBEsol single points without a core hole and with each, in VASP, from a semilocal warm-up, 4 runs (167 to 168 atoms): 609 to 3,202 s each on 16 vCPUs (AMD EPYC).", "PBEsol single point without a core hole, in VASP, from a semilocal warm-up (168 atoms): 293 s on 16 vCPUs (AMD EPYC)."]}